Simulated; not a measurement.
{"formula": "MgIr3Ga2", "space_group": "P4/mmm", "property": "electric field gradients and quadrupole couplings", "method": {"name": "r²SCAN", "program": "dft", "known_error": "These runs use's own PAW data, which differ from the ground state's."}, "notes": ["The gradients are for atoms at rest. Vzz is the tensor's principal value of largest size. A coupling is the size of eQVzz/h, for the isotope's tabulated quadrupole moment Q (Stone, IAEA, INDC(NDS)-0833, 2021). A site's number counts its element's sites in the structure's order.", "Spin–orbit coupling is left out, which can move the gradients at and beside Ir. In our tests it moved some heavy elements' by next to nothing, and Bi's in Bi₂Se₃ by over half."], "caution": "Some of these results are doubtful; see the notes after them.", "values": {"sites": {"Mg": {"Vzz_1e21_V_per_m2": 0.51, "asymmetry": 0.0, "isotope": "25Mg", "quadrupole_coupling_size_MHz": 2.45, "highest_NQR_line_MHz": 0.734}, "Ir1": {"Vzz_1e21_V_per_m2": -8.44, "asymmetry": 0.0, "Vzz_axis": "along c (towards a neighbouring Ir)", "isotope": "191Ir", "quadrupole_coupling_size_MHz": 167, "highest_NQR_line_MHz": 83.3}, "Ir2": {"Vzz_1e21_V_per_m2": 1.87, "asymmetry": 0.0, "Vzz_axis": "along c", "isotope": "191Ir", "quadrupole_coupling_size_MHz": 36.9, "highest_NQR_line_MHz": 18.4}, "Ga": {"Vzz_1e21_V_per_m2": -0.55, "asymmetry": 0.0, "isotope": "69Ga", "quadrupole_coupling_size_MHz": 2.27, "highest_NQR_line_MHz": 1.13}}}, "structure": {"cell": {"a": 3.039, "c": 9.136}, "sites": [["Mg", "1a", 0, 0, 0], ["Ir", "1d", 0.5, 0.5, 0.5], ["Ir", "2h", 0.5, 0.5, 0.1779], ["Ga", "2g", 0, 0, 0.3306]], "relaxed_in": "r²SCAN", "starting_structure": "a calculated one from the Alexandria database"}, "ground_state": {"method": "r²SCAN", "program": "dft", "energy_above_hull_meV_per_atom": 16, "magnetic_order": "none"}, "notes_on_the_results": {"notes": ["By Löwdin's projections in the DFT code, Ir1's d orbitals hold 8.13 electrons, and dxy + dx²−y² − (dxz + dyz)/2 − dz² is −0.01, with z along the axis of Vzz; Ir2's d orbitals hold 8.34 electrons, and dxy + dx²−y² − (dxz + dyz)/2 − dz² is −0.05, with z along the axis of Vzz. These counts move charge from anions to cations, so they compare only between sites with like neighbours, and to about 0.03 electron. A positive imbalance makes Vzz more positive, but uneven p orbitals, which aren't counted, often outweigh it.", "The gradient at Ir1 and Ir2 is less sure than the known error says.", "At Mg and Ga, a coarser mesh of k-points may change the gradient by up to a quarter, or by 0.04 × 10²¹ V/m² where it is small."]}, "run_times": {"this_property": ["r²SCAN single point with electric field gradients (6 atoms, 4,704 k-points): 96 s on 4 vCPUs (Intel Xeon).", "r²SCAN single point with electric field gradients on a coarser k-mesh as a check (6 atoms, 2,250 k-points): 23 s on 4 vCPUs (Intel Xeon).", "r²SCAN single point (6 atoms, 1,014 k-points): 14 s on 4 vCPUs (AMD EPYC).", "Together these used 8.9 vCPU-minutes."]}}